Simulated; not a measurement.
{"formula": "AlAs", "space_group": "P6_3/mmc", "property": "thermal expansion", "method": {"name": "the quasi-harmonic approximation to first order (Grüneisen's relation), by finite displacements in r²SCAN", "program": "The DFT code for the forces and stresses, with our own scripts for the phonons and their sums", "known_error": "In our test of r²SCAN on 24 metals, mostly elements, the mean coefficient near 300 K was typically 10% from the measured one, and nine in ten were within 27%, while along an axis r²SCAN and PBEsol differed by up to 7 × 10⁻⁶/K in seven metals, and by 17 in a layered one."}, "notes": ["The phonons are frozen waves at 2 special wavevectors, in supercells of up to 16 atoms, with the crystal pulled and pushed by up to 0.8%.", "The modes and the stiffness are kept as at 0 K, so above 300 K a real crystal's coefficient usually rises further than these do.", "The full quasi-harmonic approximation, which lets the crystal soften as it swells, is no surer than the first order. Here it takes each frequency as a straight line in the strain, which raised its value by 1 to 8% in our test on seven cubic crystals.", "In our test, a finer set of wavevectors typically moved the Grüneisen parameter of a group of modes by under 0.1, but by up to 0.4, and its mean frequency by up to 6%.", "In a metal the axes are much less sure than their mean.", "Left out are defects, melting and other changes of phase, and any anharmonicity beyond the modes' shift with strain.", "The electrons are smeared by 0.25 eV, which weakens any anomaly that comes from the Fermi surface.", "A mean coefficient is over the directions, and at one temperature unless a range is named. The bulk moduli are Reuss's bound. Those at 0 and 300 K are the static lattice's at those temperatures' volumes, so they have only the softening that comes from swelling. The modes are grouped by frequency, and their Grüneisen parameters are weighted by heat capacity. Those, the thermal pressures and any compliances are at the volume of 0 K with zero-point motion, and the mean coefficient is the thermal pressure over three times the modulus there.", "The remaining notes are on the crystal's structure and ground state.", "A real form can lie above another if it is made at high pressure or temperature. DFT can also misrank two forms, as r²SCAN puts rutile above anatase, and hcp Co above bcc."], "caution": "Some of these results are doubtful; see the notes after them.", "structure": {"cell": {"a": 3.761, "c": 5.902}, "sites": [["Al", "2a", 0, 0, 0], ["As", "2c", "1/3", "2/3", 0.25]], "relaxed_in": "r²SCAN", "starting_structure": "a calculated one from the Materials Project"}, "values": {"mean_linear_expansion_at_300_K_1e-6_per_K": 15.0, "expansion_by_axis_at_300_K_1e-6_per_K": {"a": 9.8, "b": 9.8, "c": 25}, "thermal_pressure_by_axis_at_300_K_MPa_per_K": {"a": 3.4, "b": 3.4, "c": 5.5}, "compliances_at_0_K_per_TPa": {"S11 + S12": 5.37, "S13": -1.56, "S33": 6.58}, "mean_linear_expansion_by_temperature_1e-6_per_K": {"100 K": 8.9, "200 K": 13.6, "300 K": 15.0, "400 K": 15.5, "500 K": 15.8, "700 K": 16.0, "1000 K": null, "1300 K": null}, "mean_linear_expansion_from_300_to_1000_K_1e-6_per_K": null, "fully_quasi_harmonic_expansion_at_300_K_1e-6_per_K": 16.4, "electrons_part_of_expansion_1e-6_per_K": 0.1, "mean_gruneisen_parameter_at_300_K": 1.91, "mean_frequency_by_third_of_the_modes_cm-1": {"lowest": 111, "middle": 182, "highest": 264}, "gruneisen_parameter_by_third_of_the_modes": {"lowest": 1.5, "middle": 2.2, "highest": 2.1}, "part_of_mean_expansion_by_third_of_the_modes_1e-6_per_K": {"lowest": 4.0, "middle": 5.7, "highest": 5.2}, "thermal_pressure_at_300_K_MPa_per_K": 4.1, "zero_point_swelling_percent_of_volume": 0.67, "volume_at_300_K_Å3_per_atom": 18.36, "density_at_300_K_g_per_cm3": 4.61, "static_bulk_modulus_GPa": 93, "bulk_modulus_at_0_K_GPa": 90, "bulk_modulus_at_300_K_GPa": 87, "heat_capacity_at_constant_pressure_at_300_K_J_per_K_mol_atoms": 23.9, "specific_heat_at_300_K_J_per_g_K": 0.469, "electrons_part_of_heat_capacity_J_per_K_mol_atoms": 0.1}, "measured": ["Measured on AlAs (F-43m): Grüneisen parameter 0.66 (high-temperature value, thermal expansion).", "Measured: bulk modulus 73 GPa (NiAs type, high-pressure phase, extrapolated to zero pressure, EDXD).", "Measured on AlAs (cubic, F-43m): density 3.731 g/cm³ (single crystal).", "Measured on AlAs (zincblende, F-43m): density 3.76 g/cm³.", "Measured on AlAs (zincblende, F-43m): density 3.76 g/cm³ (calculated from lattice parameter).", "Measured on AlAs (F-43m): heat capacity 43.2 J/(mol K) (300 K, handbook value).", "Measured on AlAs (F-43m): heat capacity 45.8 J/(mol K), or 22.9 J/(K·mol of atoms) (298.15 K).", "Measured on AlAs (zincblende, F-43m): heat capacity 45.8 J/(mol K) (single crystal).", "Measured on AlAs (sphalerite, F-43m): linear thermal expansion coefficient 5.2 10⁻⁶/K (300 to 1100 K, mean, from lattice parameter data).", "Measured on AlAs (F-43m): linear thermal expansion coefficient 5.2 10⁻⁶/K (300 K).", "Measured on AlAs (F-43m): linear thermal expansion coefficient 4.28 10⁻⁶/K (300 K, handbook value).", "Measured on AlAs (F-43m): volume 22.67 Å³/atom (diffraction)."], "ground_state": {"method": "r²SCAN", "program": "dft", "energy_above_hull_meV_per_atom": 318, "magnetic_order": "none"}, "notes_on_the_results": {"notes": ["The wavevectors were chosen by the learned potentials PET-OMAD and PET-MAD, which give 16.4 and 15.2 × 10⁻⁶/K for the mean coefficient, on structures that the potentials relaxed and DFT didn't. In our tests such a set typically missed a denser one's mean coefficient by 1%, and one time in ten by 4%, and an axis by three times as much.", "By 1000 K its length along an axis has changed by over 1.7%, beyond which this first-order theory isn't trusted. At face value, and if the crystal stays solid, its mean coefficients in 10⁻⁶/K are 16.2 at 1000 K, 16.3 at 1300 K and an average of 15.9 from 300 to 1000 K, none of which is counted as a result.", "No mode at these wavevectors has a negative Grüneisen parameter.", "In DFT the crystal passes our test of stability at the wavevectors that give these numbers, near the volume that zero-point motion gives it. It is stable throughout the zone in the learned potentials PET-OMAD, PET-MAD and PET-OMat, on structures that the potentials relaxed and DFT didn't.", "A separate calculation of its harmonic spectrum, by frozen waves, found no imaginary mode at its own wavevectors.", "The remaining notes are on the crystal's structure and ground state.", "The crystal lies 318 meV per atom above another structure of this formula, a measured one (COD 1540257) in space group F-43m."]}, "run_times": {"this_property": ["The learned potential PET-OMAD, relaxation, and quasi-harmonic phonons in supercells (4-atom unit cell): 95 s on 4 vCPUs (AMD EPYC).", "The learned potential PET-MAD, relaxation, and quasi-harmonic phonons in supercells (4-atom unit cell): 2.6 min on 4 vCPUs (AMD EPYC).", "The learned potential PET-OMat, relaxation, and quasi-harmonic phonons in supercells (4-atom unit cell): 97 s on 4 vCPUs (AMD EPYC).", "r²SCAN single point, 10 runs (4 atoms, 2,250 k-points): 4 to 11 s each on 4 vCPUs, summing to 86 s.", "r²SCAN single point, 32 runs (16 atoms, 100 k-points): 10 to 35 s each on 16 vCPUs, summing to 8.9 min.", "Together these used 2.9 vCPU-hours."]}}